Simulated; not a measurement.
{"formula": "RbYSnCl6", "space_group": "P312", "property": "Mössbauer parameters", "of": {"nucleus": "119Sn"}, "method": {"name": "r²SCAN+rVV10", "program": "dft", "known_error": "In our tests its isomer shifts missed 27 measured ones by 0.12 mm/s on average, and its splittings were typically a quarter off, and too large for tin(II)."}, "notes": ["The parameters are for atoms at rest. Velocities are for the γ ray of 23.87 keV. The splitting has the sign of eQVzz, for the excited level's tabulated quadrupole moment Q of −132 mb (Stone, IAEA, INDC(NDS)-0833, 2021).", "The isomer shift is against CaSnO₃ or SnO₂, from the density at the nucleus by a straight line that is fitted to the measured shifts of 27 sites. How well it ranks similar crystals hasn't been tested.", "Spin–orbit coupling is left out, which can move the gradients at and beside Sn. In our tests it moved some heavy elements' by next to nothing, and Bi's in Bi₂Se₃ by over half.", "The remaining notes are on the crystal's structure and ground state.", "The gap of a halide in r²SCAN+rVV10 is typically 25 to 35% too narrow, by our tests.", "With spin–orbit coupling a gap in r²SCAN+rVV10 is usually too narrow, so it needn't be nearer the real one than the gap without."], "structure": {"cell": {"a": 7.216, "c": 6.638}, "sites": [["Rb", "1a", 0, 0, 0], ["Y", "1d", "1/3", "2/3", 0.5], ["Sn", "1f", "2/3", "1/3", 0.5], ["Cl", "6l", 0.0198, 0.3829, 0.2711]], "relaxed_in": "r²SCAN+rVV10", "starting_structure": "a calculated one from the Alexandria database"}, "values": {"sites": {"Sn": {"isomer_shift_mm_per_s": 4.38, "quadrupole_splitting_mm_per_s": -0.13, "Vzz_1e21_V_per_m2": 1.52, "asymmetry": 0, "Vzz_axis": "along c"}}}, "ground_state": {"method": "r²SCAN+rVV10", "program": "dft", "energy_above_hull_meV_per_atom": 53, "magnetic_order": "none"}, "notes_on_the_results": {"notes": ["By Löwdin's projections, Sn's valence shell holds 1.96 s and 1.28 p electrons, of which the p orbital along the axis of Vzz holds 0.41 electrons, and the two across it 0.43 each on average. These counts move charge from anions to cations, so they compare only between sites with like neighbours, and to about 0.03 electron. In our tests an imbalance of under 0.2 electron followed the gradient poorly. In a few test crystals an s electron was worth about +3.6 mm/s of shift, and a p electron −0.4."]}, "run_times": {"this_property": ["r²SCAN+rVV10 single point with electric field gradients (9 atoms, 150 k-points): 33 s on 4 vCPUs (Intel Xeon).", "r²SCAN+rVV10 single point (9 atoms, 150 k-points): 36 s on 4 vCPUs (Intel Xeon).", "Together these used 4.6 vCPU-minutes."]}}